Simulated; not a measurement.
{"formula": "CdFePa2O8", "space_group": "I-4", "property": "effective masses", "method": {"name": "r²SCAN without spin–orbit coupling or phonons, as the bare bands' conductivity masses, averaged over each edge's carriers at 300 K", "program": "The DFT code and BoltzTraP2 26.3.1"}, "notes": ["A carrier's mass is the harmonic mean over directions.", "The distance to the next band is the least at one k-point, among the states within 0.1 eV of the edge.", "The masses are averaged over magnetic domains.", "The moments are held in their order, which a real crystal may have lost at 300 K. Another order, even of nearly the same energy, can halve or double a heavy mass.", "In reality an actinide's 5f bands are much changed by spin–orbit coupling and by correlation, which are left out, so the figures for any edge that is made of them are only a rough guide.", "The remaining notes are on the crystal's structure and ground state.", "Few compounds of Pa have been made, so a missing competing phase is likelier than usual.", "With spin–orbit coupling a gap in r²SCAN is usually too narrow, so it needn't be nearer the real one than the gap without.", "r²SCAN can choose the wrong magnetic order, or give one to a crystal that really has none."], "caution": "Some of these results are doubtful; see the notes after them.", "values": {"electron_mass_mₑ": 11, "electron_masses_by_direction_mₑ": {"in the ab plane": 9.6, "along c": 16}, "electron_density_of_states_mass_mₑ": 9.4, "effective_density_of_conduction_states_at_300_K_per_cm3": 7.2e+20, "distance_to_the_next_conduction_band_of_its_spin_eV": 1.04, "hole_mass_mₑ": 4.5, "hole_masses_by_direction_mₑ": {"in the ab plane": 3.8, "along c": 7.2}, "hole_density_of_states_mass_mₑ": 5.7, "effective_density_of_valence_states_at_300_K_per_cm3": 3.4e+20, "distance_to_the_next_valence_band_of_its_spin_eV": 0.03}, "structure": {"cell": {"a": 5.32, "c": 10.865}, "sites": [["Cd", "2a", 0, 0, 0], ["Fe", "2c", 0, 0.5, 0.25], ["Pa", "2b", 0, 0, 0.5], ["Pa", "2d", 0, 0.5, 0.75], ["O", "8g", 0.1778, 0.2547, 0.325], ["O", "8g", 0.1843, 0.31, 0.588]], "relaxed_in": "r²SCAN", "starting_structure": "a calculated one from the Alexandria database"}, "ground_state": {"method": "r²SCAN", "program": "dft", "energy_above_hull_meV_per_atom": 91, "magnetic_order": "antiferromagnetic"}, "notes_on_the_results": {"notes": ["The gap of these bands, 0.88 eV, is well under HSE06's, 1.75, but HSE06 can overstate the gaps of such compounds, so either may be the nearer.", "The magnetic cell is twice as large as the crystal's primitive cell. That folds the bands, so the next band can be the same one, brought from another wavevector.", "The remaining notes are on the crystal's structure and ground state.", "Without a U, the gap in r²SCAN of a compound with moments on an open d shell can be several times too narrow."], "on_the_method": {"known_error": "We have no test on magnets or on bands as narrow as its electrons' and holes', whose masses depend strongly on the functional, and whose real carriers often hop as small polarons."}}, "run_times": {"this_property": ["r²SCAN single point with band energies, 6 runs (24 atoms, 128 k-points, spin-polarised): from 47 s (bands at 100 k-points) to 4.2 min (bands at 320 k-points) on 16 vCPUs, summing to 11 min.", "BoltzTraP2, band interpolation and Boltzmann transport (24 atoms, 12 bands, 370 irreducible k-points): 9 s on 4 vCPUs (AMD EPYC).", "Together these used 3.0 vCPU-hours."]}}